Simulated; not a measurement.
{"formula": "W3Mo", "space_group": "Cmmm", "property": "plasma frequency and Fermi velocity", "method": {"name": "r²SCAN", "program": "The DFT code and BoltzTraP2 26.3.1", "known_error": "In our tests on 28 metals, its plasma frequencies missed the measured ones by 13% in the median and were mostly too high, most of all in the magnets Fe and FeSn, at 1.7 and 2.6 times the measured."}, "notes": ["BoltzTraP2 interpolated the bands from 556 irreducible k-points. The sums over the Fermi surface are at 300 K, without spin–orbit coupling. The plasma frequency is Drude's, unscreened. All electrons are taken to have one mean free path λ, which isn't calculated. Correlations that make electrons heavier are left out."], "structure": {"cell": {"a": 3.164, "b": 4.476, "c": 8.95}, "sites": [["W", "2a", 0, 0, 0], ["W", "4l", 0, 0.5, 0.2504], ["Mo", "2d", 0, 0, 0.5]], "relaxed_in": "r²SCAN", "starting_structure": "a calculated one from the Alexandria database"}, "values": {"plasma_frequency_eV": 7.38, "rms_fermi_velocity_1e5_m_per_s": 8.93, "resistivity_times_mean_free_path_1e-16_ohm_m2": 8.56, "lowest_plasma_frequency_eV": 7.11, "highest_plasma_frequency_eV": 7.67, "resistivity_times_mean_free_path_along_best_axis_1e-16_ohm_m2": 7.73, "resistivity_times_mean_free_path_along_worst_axis_1e-16_ohm_m2": 9.52}, "ground_state": {"method": "r²SCAN", "program": "dft", "energy_above_hull_meV_per_atom": 5, "magnetic_order": "none"}, "notes_on_the_results": {"notes": ["The plasma frequency is 7.67 eV along a, 7.34 along b and 7.11 along c, with a root mean square of 7.38. On their own k-mesh, these sums have 0.41 states per eV and atom at the Fermi level.", "The resistivity times λ is 7.73 × 10⁻¹⁶ Ω m² along a, 8.59 along b and 9.52 along c, with a harmonic mean of 8.56."]}, "run_times": {"this_property": ["r²SCAN single point with band energies, 3 runs (4 atoms, 784 k-points): from 15 s (bands at 232 k-points) to 20 s (bands at 556 k-points) on 4 vCPUs (AMD EPYC), summing to 50 s.", "BoltzTraP2, band interpolation and Boltzmann transport, 2 runs (4 atoms): 14 s (8 bands, 232 irreducible k-points) and 17 s (9 bands, 556 irreducible k-points) on 4 vCPUs (AMD EPYC).", "Together these used 5.4 vCPU-minutes."]}}